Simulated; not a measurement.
{"formula": "Nd3SbO7", "space_group": "Cmcm", "property": "phonon spectrum", "method": {"name": "harmonic phonons by finite displacements in r²SCAN", "program": "Our DFT code for the forces and phonopy 4.13 for the interpolation, with our own scripts for the force constants and sums", "known_error": "In our tests of r²SCAN, 11 of 136 crystals with a measured structure had an imaginary mode, and in 7 crystals whose lowest mode was at 20i to 73i cm⁻¹, VASP's lay within 9 cm⁻¹ of it."}, "notes": ["The force constants are from frozen waves at 6 distinct wavevectors, on a superlattice that is at least 13 Å across.", "The LO–TO splitting is from Born charges and ε∞ found by perturbation theory in our DFT code with r²SCAN.", "The zone's boundary is listed only where a wave doubles the cell.", "The dispersion's lines are in the reciprocal axes of the conventional cell, and run from Γ up to the wave that doubles the primitive cell. A point with * is interpolated, which is least sure for the lowest branches, and can make a real mode imaginary. At ζ = 0 the longitudinal modes have their shift for that direction.", "A negative frequency is an imaginary one.", "Wavevectors q are in the reciprocal axes of the conventional cell.", "Our tests of these vibrations against measurement had no crystal with a partly filled 4f shell in the core.", "The values leave out spin–orbit coupling.", "The remaining notes are on the crystal's structure and ground state.", "Nd is calculated as trivalent, with its 4f electrons held in the core, so their moment and levels are left out. Its PAW file is pslibrary's, regenerated with an added f projector that was set by agreement with VASP.", "The gap in r²SCAN is usually too narrow, but the 4f levels that are left out, above all Pr's and Tb's, can really lie inside a wide gap, and make the real one narrower still.", "The ground state's values with spin–orbit coupling are our DFT code's without it, plus the changes that VASP finds in r²SCAN, since our DFT code can't add it with our PAW files that hold 4f electrons in the core."], "caution": "Some of these results are doubtful; see the notes after them.", "structure": {"cell": {"a": 10.939, "b": 7.546, "c": 7.664}, "sites": [["Nd", "4a", 0, 0, 0], ["Nd", "8g", 0.2267, 0.2939, 0.25], ["Sb", "4b", 0, 0.5, 0], ["O", "4c", 0, 0.4206, 0.25], ["O", "8g", 0.1317, 0.0212, 0.25], ["O", "16h", 0.1258, 0.3144, 0.5345]], "relaxed_in": "r²SCAN", "starting_structure": "a calculated one from the Materials Project"}, "values": {"has_imaginary_modes": true, "most_imaginary_frequency_cm-1": -40, "most_imaginary_at": "q = (1, 0, 0)", "highest_frequency_cm-1": 758, "optical_frequencies_at_gamma_cm-1": [-28, -26, 83, 92, 96, 107, 108, 113, 126, 128, 132, 134, 135, 142, 152, 171, 171, 175, 176, 191, 192, 207, 236, 251, 256, 257, 265, 286, 293, 293, 323, 336, 337, 337, 339, 345, 356, 363, 373, 374, 377, 384, 385, 402, 419, 446, 449, 456, 465, 492, 509, 518, 531, 562, 578, 584, 585, 601, 613, 632, 678, 698, 758], "frequencies_at_zone_boundary_cm-1": {"q = (1, 0, 0)": [-40, -7, 50, 88, 89, 90, 93, 95, 98, 102, 108, 114, 122, 130, 142, 147, 148, 151, 153, 167, 172, 172, 186, 205, 227, 229, 253, 260, 276, 278, 280, 296, 305, 315, 318, 325, 332, 351, 354, 369, 371, 376, 391, 394, 395, 403, 405, 411, 438, 459, 465, 466, 466, 515, 536, 538, 549, 554, 561, 607, 612, 668, 675, 686, 701, 754], "q = (1, 0, 1/2)": [-26, -26, 75, 75, 95, 95, 99, 99, 104, 104, 113, 113, 124, 124, 140, 140, 147, 147, 162, 162, 191, 191, 206, 206, 209, 209, 237, 237, 272, 272, 294, 294, 310, 310, 318, 318, 351, 351, 352, 352, 390, 390, 391, 391, 405, 405, 409, 409, 427, 427, 466, 466, 507, 507, 533, 533, 537, 537, 608, 608, 642, 642, 642, 642, 748, 748], "q = (1/2, 1/2, 0)": [-24, 38, 44, 49, 71, 74, 78, 104, 109, 110, 119, 120, 130, 130, 134, 135, 149, 152, 154, 162, 179, 188, 200, 205, 213, 230, 253, 266, 268, 269, 283, 295, 309, 312, 320, 325, 342, 356, 357, 363, 371, 371, 382, 386, 388, 406, 413, 413, 427, 460, 462, 486, 495, 524, 530, 534, 537, 574, 583, 609, 613, 625, 680, 684, 700, 756], "q = (0, 0, 1/2)": [-23, -23, 67, 67, 78, 78, 97, 97, 111, 111, 120, 120, 130, 130, 142, 142, 150, 150, 158, 158, 172, 172, 205, 205, 210, 210, 244, 244, 278, 278, 302, 302, 311, 311, 336, 336, 348, 348, 366, 366, 367, 367, 383, 383, 395, 395, 403, 403, 456, 456, 499, 499, 504, 504, 514, 514, 577, 577, 611, 611, 613, 613, 626, 626, 752, 752], "q = (1/2, 1/2, 1/2)": [26, 26, 47, 47, 94, 94, 99, 99, 105, 105, 114, 114, 125, 125, 144, 144, 155, 155, 172, 172, 185, 185, 196, 196, 209, 209, 248, 248, 277, 277, 293, 293, 306, 306, 318, 318, 346, 346, 371, 371, 383, 383, 386, 386, 396, 396, 403, 403, 429, 429, 491, 491, 505, 505, 521, 521, 568, 568, 609, 609, 616, 616, 649, 649, 747, 747]}, "dispersion_cm-1": {"(ζ, 0, 0)": {"ζ = 0": [-28, -26, 0, 0, 0, 83, 92, 96, 107, 108, 113, 126, 128, 132, 134, 135, 142, 152, 171, 175, 176, 191, 192, 200, 212, 236, 251, 256, 257, 265, 286, 293, 323, 336, 337, 337, 339, 341, 345, 363, 363, 373, 377, 384, 385, 402, 419, 446, 449, 456, 465, 466, 492, 509, 531, 532, 562, 578, 584, 585, 613, 632, 678, 682, 698, 758], "ζ = 1/2*": [-33, -21, 52, 55, 84, 88, 91, 93, 99, 106, 111, 119, 120, 127, 129, 136, 148, 154, 157, 162, 170, 193, 196, 207, 218, 232, 257, 258, 267, 272, 284, 294, 306, 323, 329, 333, 340, 345, 352, 362, 368, 376, 378, 382, 392, 407, 418, 424, 449, 453, 459, 466, 486, 518, 534, 536, 541, 565, 581, 600, 603, 657, 677, 683, 700, 756], "ζ = 1": [-40, -7, 50, 88, 89, 90, 93, 95, 98, 102, 108, 114, 122, 130, 142, 147, 148, 151, 153, 167, 172, 172, 186, 205, 227, 229, 253, 260, 276, 278, 280, 296, 305, 315, 318, 325, 332, 351, 354, 369, 371, 376, 391, 394, 395, 403, 405, 411, 438, 459, 465, 466, 466, 515, 536, 538, 549, 554, 561, 607, 612, 668, 675, 686, 701, 754]}, "(0, ζ, 0)": {"ζ = 0": [-26, 0, 0, 0, 62, 83, 92, 96, 107, 108, 113, 126, 132, 134, 135, 137, 152, 171, 171, 175, 176, 185, 191, 193, 207, 236, 251, 256, 259, 265, 286, 293, 306, 323, 336, 337, 337, 339, 345, 356, 363, 373, 374, 377, 384, 402, 419, 446, 447, 449, 465, 492, 500, 518, 531, 533, 562, 578, 584, 585, 601, 632, 678, 679, 698, 758], "ζ = 1/2*": [-23, 22, 42, 60, 63, 70, 96, 101, 105, 106, 116, 119, 124, 127, 132, 145, 156, 158, 160, 171, 173, 173, 202, 203, 212, 231, 255, 264, 267, 268, 268, 308, 312, 313, 316, 329, 335, 358, 361, 365, 370, 374, 375, 382, 386, 409, 410, 420, 431, 462, 463, 474, 495, 513, 536, 539, 551, 562, 581, 600, 606, 655, 674, 680, 700, 756], "ζ = 1": [-40, -7, 50, 88, 89, 90, 93, 95, 98, 102, 108, 114, 122, 130, 142, 147, 148, 151, 153, 167, 172, 172, 186, 205, 227, 229, 253, 260, 276, 278, 280, 296, 305, 315, 318, 325, 332, 351, 354, 369, 371, 376, 391, 394, 395, 403, 405, 411, 438, 459, 465, 466, 466, 515, 536, 538, 549, 554, 561, 607, 612, 668, 675, 686, 701, 754]}, "(0, 0, ζ)": {"ζ = 0": [-28, -22, 0, 0, 0, 83, 92, 96, 107, 108, 113, 126, 128, 132, 135, 135, 142, 158, 171, 171, 175, 176, 191, 192, 207, 236, 251, 257, 265, 286, 293, 293, 315, 329, 336, 337, 337, 339, 345, 356, 373, 374, 377, 384, 385, 402, 419, 446, 449, 456, 465, 492, 509, 515, 518, 531, 562, 578, 585, 601, 608, 613, 632, 678, 732, 758], "ζ = 1/4*": [-25, -22, 36, 41, 64, 91, 91, 92, 105, 110, 116, 124, 129, 132, 138, 138, 139, 163, 164, 171, 174, 174, 183, 200, 206, 230, 244, 268, 271, 271, 288, 297, 324, 330, 335, 337, 339, 342, 345, 358, 371, 375, 379, 388, 389, 400, 414, 415, 453, 462, 481, 493, 509, 510, 513, 525, 570, 578, 597, 604, 609, 613, 626, 659, 741, 757], "ζ = 1/2": [-23, -23, 67, 67, 78, 78, 97, 97, 111, 111, 120, 120, 130, 130, 142, 142, 150, 150, 158, 158, 172, 172, 205, 205, 210, 210, 244, 244, 278, 278, 302, 302, 311, 311, 336, 336, 348, 348, 366, 366, 367, 367, 383, 383, 395, 395, 403, 403, 456, 456, 499, 499, 504, 504, 514, 514, 577, 577, 611, 611, 613, 613, 626, 626, 752, 752]}}, "density_of_states": {"bin_width_cm-1": 40, "percent_of_modes": [2, 4, 10, 10, 7, 5, 5, 7, 7, 10, 6, 3, 5, 4, 3, 4, 3, 1, 3], "percent_imaginary": 1.0}, "mean_frequency_cm-1": null, "zero_point_energy_meV_per_atom": null, "vibrational_entropy_J_per_K_mol_atoms": null, "isochoric_heat_capacity_J_per_K_mol_atoms": null}, "ground_state": {"method": "r²SCAN", "program": "our DFT code", "energy_above_hull_meV_per_atom": 0, "magnetic_order_without_4f_moments": "none"}, "notes_on_the_results": {"notes": ["There are imaginary modes at 5 of the 6 wavevectors that were calculated. The lowest calculated mode is 40i cm⁻¹ at the zone-boundary point q = (1, 0, 0). It has 90% of its kinetic energy on Nd, and moves the atoms mostly along b. Nd moves furthest. So the crystal would distort at 0 K, unless zero-point motion prevents it. Heat can make such a structure stable, which harmonic phonons can't show.", "The optical frequencies at Γ are without the shift of the longitudinal modes, which takes none above the highest.", "The sums over the modes don't count as values, since they need every mode to be real. With every imaginary mode, which is 1.0% of all, taken as a real one of the same size, the sums over the zone give a mean frequency of 319 cm⁻¹, a zero-point energy of 59.3 meV per atom, and at 298 K an entropy of 23.1 and a heat capacity of 19.9 J/(K·mol of atoms). The lowest gap in the spectrum runs from 686 to 698 cm⁻¹."]}, "run_times": {"this_property": ["Our DFT code, r²SCAN single point (22 atoms, 4×4×4 k-mesh): 30 s on 4 vCPUs (AMD EPYC).", "Our DFT code, r²SCAN single point, 90 runs: from 15 s (22 atoms, 4×4×4 k-mesh) to 45 s (44 atoms, 32 k-points) on 16 vCPUs, summing to 45 min.", "Our DFT code, r²SCAN DFPT permittivity and Born charges with their ground state (22 atoms, 36 k-points, 144-point k-mesh for the field's response in a reduced basis): 3.5 min on 16 vCPUs (AMD EPYC).", "phonopy, phonon spectrum and thermal properties from given force constants (22 atoms): 5 s on 4 vCPUs (AMD EPYC).", "phonopy, phonon density of states from given force constants (22 atoms): 3 s on 4 vCPUs (AMD EPYC).", "phonopy, phonon dispersion from given force constants (22 atoms): 2 s on 4 vCPUs (AMD EPYC).", "Together these used 13 vCPU-hours."]}}